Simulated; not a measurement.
{"formula": "Rb2CuBr2Cl2", "space_group": "Cmce", "property": "magnetic ground state among collinear orders", "method": {"name": "r²SCAN+rVV10", "program": "dft", "known_error": "On insulators without a U in our tests, it told rightly whether a magnet has a net moment or is an antiferromagnet in 124 of 135, missed measured ordered moments by 0.4 μB on average, and gave an order to 9 of 22 that really have none. Its competing phases and elements may have used one too. Put on one zero, their energies agreed within 0.13 meV per atom in nine of ten, but about one magnetic run in fifty ended in another state."}, "notes": ["The moments are spins alone, and a site's is that within a sphere whose radius is about 0.4 of its atom's shortest bond.", "Without a U, the gap in r²SCAN+rVV10 of a compound with moments on an open d shell can be several times too narrow."], "caution": "Some of these results are doubtful; see the notes after them.", "structure": {"cell": {"a": 16.258, "b": 7.117, "c": 7.117}, "sites": [["Rb", "8d", 0.3657, 0, 0], ["Cu", "4a", 0, 0, 0], ["Br", "8d", 0.1555, 0, 0], ["Cl", "8f", 0, 0.2244, 0.2244]], "relaxed_in": "r²SCAN+rVV10", "starting_structure": "a measured one from the Crystallography Open Database"}, "values": {"magnetic_order": "antiferromagnetic", "kind_of_order_is_decided_in_this_method": false, "net_moment_μB_per_formula_unit": 0.0, "site_moments_μB": {"Cu": [0.55, -0.55], "Br": [0.09, -0.09], "Cl": [0.08, -0.08]}, "list_of_orders": [{"order": "the ground state's order (spins opposed in none of the Cu–Cu pairs at 5.03 Å and all at 8.87 Å)", "energy_meV_per_magnetic_atom": -0.7}, {"order": "parallel spins", "energy_meV_per_magnetic_atom": 0}, {"order": "spins opposed in 1/4 of the Cu–Cu pairs at 5.03 Å and 3/4 at 8.87 Å", "energy_meV_per_magnetic_atom": 3.0}, {"order": "spins opposed in half of the Cu–Cu pairs at 5.03 Å and half at 8.87 Å", "energy_meV_per_magnetic_atom": 6.3}, {"order": "spins opposed in all of the Cu–Cu pairs at 5.03 Å and all at 8.87 Å", "energy_meV_per_magnetic_atom": 20}]}, "ground_state": {"method": "r²SCAN+rVV10", "program": "dft", "energy_above_hull_meV_per_atom": 0}, "notes_on_the_results": {"notes": ["By their coarse meshes of k-points, the list's energies can be several meV off.", "The magnetic order is undecided, since the lowest states are too close to rank with confidence. One of them has a net moment of 1.0 μB per formula unit, and the values are for another. Spins are parallel out to 7.12 Å, and opposed in all of the Cu–Cu pairs at 8.87 Å and in none at 10.06 Å. The spins form alternating (100) layers, 8.1 Å apart. The pairs that Cl bridges at over 140° are Cu–Cl–Cu at 5.03 Å (180°), all parallel.", "This is the lowest state found from ten collinear starts. The list's distances and energies, per Cu, are from rougher runs with fewer k-points, on the structure relaxed from parallel spins. With the full k-points, and relaxed only where that promised a gain, this state lies 0.7 meV per Cu below parallel spins. Relaxing this order promised next to no gain, so its structure is the one to which the parallel start relaxed. The gap depends on the order: in r²SCAN+rVV10 and on the same k-points, another state, with a net moment of 1.0 μB per formula unit, has a gap that is 0.06 eV narrower. In the rougher runs, an opposed order at +3.0 meV per Cu has a gap in r²SCAN+rVV10 that is 0.15 eV wider than parallel spins'. The list leaves out further states, from +6.3 up."]}}